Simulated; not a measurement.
{"formula": "Rb4IrO4", "space_group": "C2/m", "property": "band gap", "method": {"name": "HSE06, without phonons or spin–orbit coupling", "program": "our DFT code", "known_error": "In our one test on a magnet of a 4d or 5d metal HSE06's gap was about 2 eV wider than the measured one, and in 44 magnetic insulators of 3d metals it missed by 0.7 eV on average."}, "notes": ["Whether the gap is direct is judged in the zone of the magnetic cell, which is twice as large as the crystal's primitive cell and folds its bands.", "Spin–orbit coupling, which is left out, may change this gap.", "The remaining notes are on the crystal's structure and ground state.", "The magnetic orders were compared without spin–orbit coupling, which is strong on Ir, and can change which is lowest.", "r²SCAN can choose the wrong magnetic order, or give one to a crystal that really has none."], "structure": {"cell": {"a": 9.687, "b": 6.519, "c": 6.38, "beta": 106.66}, "sites": [["Rb", "4i", 0.1904, 0, 0.5906], ["Rb", "4i", 0.3792, 0, 0.1456], ["Ir", "2a", 0, 0, 0], ["O", "8j", 0.1072, 0.2074, 0.1919]], "relaxed_in": "r²SCAN", "starting_structure": "a calculated one, made by putting other elements into a structure from the Materials Project or the Crystallography Open Database and relaxing it with the learned potential PET-OMat"}, "values": {"band_gap_eV": 2.33, "gap_type": "indirect", "least_direct_gap_eV": 2.42, "band_gap_with_spin_orbit_eV": null}, "ground_state": {"method": "r²SCAN", "program": "our DFT code", "energy_above_hull_meV_per_atom": 0, "band_gap_eV": 1.01, "band_gap_with_spin_orbit_eV": 0.92, "magnetic_order": "antiferromagnetic"}, "notes_on_the_results": {"notes": ["HSE06 with spin–orbit coupling isn't set up here for magnets. The change that the coupling makes in r²SCAN would leave a gap of 2.23 eV, but what it does to this partly filled shell there needn't hold in HSE06.", "The remaining notes are on the crystal's structure and ground state.", "An estimate puts this formula's other structure higher. It rests on a stored DFT result in ABINIT's r²SCAN, shifted by a fit to the scale of our DFT code's r²SCAN. Only the shift depends on a structure that a learned potential relaxed."]}, "run_times": {"this_property": ["Our DFT code, HSE06 single point with band energies (18 atoms, 24 k-points, bands at 5 k-points, spin-polarised): 38 s on 16 vCPUs (AMD EPYC)."]}}